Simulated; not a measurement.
{"formula": "InN", "space_group": "F-43m", "property": "Bader charges", "method": {"name": "r²SCAN, with Bader's analysis of the density", "program": "our DFT code", "known_error": "In our tests on over 100 crystals, our DFT code's and VASP's mean charges of an element differed by 0.01 e in the median, and by about 0.3 e at most, in perchlorates, where our DFT code's match a calculation with all the electrons."}, "notes": ["A Bader charge is not an oxidation state: in a salt it's usually smaller, and in an alloy it also counts how the atoms share the space.", "Our own script averages the atoms' charges, and gives any maximum of the density on a bond between two like atoms of a non-metal or metalloid to those atoms.", "Electrons between the atoms, as in an electride, count as an atom's unless the density has a maximum there."], "caution": "The crystal's structure or ground state is in some doubt; see the notes after the results.", "structure": {"cell": {"a": 4.999}, "sites": [["In", "4a", 0, 0, 0], ["N", "4c", 0.25, 0.25, 0.25]], "relaxed_in": "r²SCAN", "starting_structure": "a calculated one from the Open Quantum Materials Database"}, "values": {"mean_charges_e": {"In": 1.53, "N": -1.53}, "mean_basin_volumes_Å3": {"In": 15.6, "N": 15.6}}, "ground_state": {"method": "r²SCAN", "program": "our DFT code", "energy_above_hull_meV_per_atom": 13, "magnetic_order": "none"}, "notes_on_the_results": {"notes": ["The remaining notes are on the crystal's structure and ground state.", "The crystal lies 13 meV per atom above another structure of this formula, a measured one (COD 1010169) in space group P6_3mc.", "The ground state's bands, in r²SCAN, touch or overlap only slightly, and that functional can close a real gap."]}, "run_times": {"this_property": ["Our DFT code, r²SCAN single point with Bader charges (2 atoms, 19×19×19 k-mesh): 6 s on 4 vCPUs (AMD EPYC)."]}}